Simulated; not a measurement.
{"formula": "IrAsP", "space_group": "P2_1/c", "property": "spin–orbit splittings at the band edges", "method": {"name": "r²SCAN with spin–orbit coupling", "program": "dft", "known_error": "In our tests on 11 semiconductors with no atom heavier than tellurium, r²SCAN's split-off energies were typically 5% under the measured ones (in Carrier and Wei, arXiv:cond-mat/0403409), while its gaps are usually too narrow, and its spin splittings have had only one test against measurement (Sakano et al., arXiv:1205.3005)."}, "notes": ["The bands, and so the gap, were made self-consistent with spin–orbit coupling, with no atom moved.", "The crystal has an inversion, which with time reversal keeps every level twofold, so no band's spins are split.", "Coordinates of k are in the reciprocal axes of the conventional cell.", "The remaining notes are on the crystal's structure and ground state.", "The crystal lies 77 meV per atom above another structure of this formula, one from Alexandria in space group P2_1/c too but with its atoms arranged differently."], "caution": "The crystal's structure or ground state is in some doubt; see the notes after the results.", "structure": {"cell": {"a": 5.921, "b": 5.953, "c": 6.042, "beta": 112.52}, "sites": [["Ir", "4e", 0.2382, 0.0077, 0.2115], ["As", "4e", 0.1676, 0.6247, 0.31], ["P", "4e", 0.3464, 0.1236, 0.6225]], "relaxed_in": "r²SCAN", "starting_structure": "a calculated one from the Open Quantum Materials Database"}, "values": {"r²SCAN_gap_without_the_coupling_eV": 0.41, "r²SCAN_gap_with_the_coupling_eV": 0.4, "valence_top_at": "zone-boundary point k = (0.5, 0, 0)", "conduction_bottom_at": "Γ", "valence_spin_splitting_meV": 0, "valence_spin_splitting_coefficient_α_eV_Å": 0, "conduction_spin_splitting_meV": 0, "conduction_spin_splitting_coefficient_α_eV_Å": 0}, "ground_state": {"method": "r²SCAN", "program": "dft", "energy_above_hull_meV_per_atom": 77, "magnetic_order": "none"}, "notes_on_the_results": {"notes": ["Without the coupling, neither edge is a threefold level that lies clear of the other bands, so no split-off energy is given.", "The remaining notes are on the crystal's structure and ground state.", "In r²SCAN, a gap as narrow as this crystal's is often half the real one, or less."]}, "run_times": {"this_property": ["r²SCAN+SOC single point with band energies (12 atoms, 72 k-points, with a search for the band edges over many further k-points): 29 s on 16 vCPUs (Intel Xeon)."]}}